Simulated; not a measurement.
{"material": "amorphous Hf₀.₇Zn₀.₃O₁.₇ on 4H-SiC", "family": "amorphous insulators on GaN and silicon carbide", "design": {"channel": "4H-SiC", "host": "Hf", "guest": "Zn", "share": 0.3, "nitrogen": 0}, "what": "one cell of amorphous Hf₀.₇Zn₀.₃O₁.₇", "formula": "Hf28Zn12O68", "method": "Quenched from the melt with the learned potential PET-MAD, which also gave the vibrations, and relaxed with its cell in r²SCAN (our DFT code). The gap with vibrations is from one snapshot, so its difference from the gap at rest is noisy. A gap is at Γ. It passes over one filled level for every 20 anions, and up to as many empty ones that are spread over fewer than ten atoms. The optical permittivity is from r²SCAN in VASP.", "check_against_measurements": {"summary": "Barriers for holes were compared with 18 photoemission values from three groups, mostly of simple oxides on GaN. A change of insulator within one group's values was 0.63 eV off, against 1.03 eV for predicting no change, but among the metal oxides alone it was hardly better than predicting no change. Barriers for electrons failed the same check (1.6 eV off, no better than no change), and oxynitrides, the interface's own dipole and the other properties are unchecked.", "properties": {"barrier for holes": {"bar": "missed, with an error in a change of 0.63 eV, where 0.5 was allowed and predicting no change gives 1.03", "least_change_taken_as_resolved": "0.65 eV"}}, "failed": {"barrier for electrons": "an error in a change of 1.63 eV, against a bar of 0.50 and 1.60 for predicting no change"}}, "known_limit": "Against 12 measured cases on GaN and SiC, ten of this method's conduction edges were within about 0.8 eV, as often high as low. MgO's was about 3 eV too low, and that of an oxide of Al and Ti 1.5 eV too high. So a change in the barrier for electrons between insulators was no better than predicting none.", "caveats": ["By our own rule, a cell is partly crystallised if its cations' strongest Bragg peak is over half a perfect crystal's. Glassy ones have 0.15 to 0.4 of it, and some lie between.", "The hybrid's gaps of these glasses can miss those of real films by about 2 eV either way. Silica's is 9.9 eV against a measured 8.9 (Afanas'ev and Stesmans, 2000), and MgO's barriers on GaN are 2.3 eV for holes and 0.1 for electrons, against a measured 1.2 and 2.8 (Supardan and colleagues, 2019)."], "quench_ps": 14.4, "partly_crystallised": false, "density_g_cm3": 8.16, "optical_permittivity_zz": 4.017, "gap_ev": {"r2scan": 4.202, "hse06": 5.342, "dielectric_dependent_pbe0": 6.075, "dielectric_dependent_pbe0_with_vibrations": 5.863}, "cations": {"Hf": {"anions_around": 6.214, "median_bond_angstrom": 2.105}, "Zn": {"anions_around": 3.833, "median_bond_angstrom": 1.98}}, "largest_force_left_ev_angstrom": 0.016, "structure_from_learned_potential": {"lattice_angstrom": [[11.149, 0.0, 0.0], [0.0, 11.149, 0.0], [0.0, 0.0, 11.149]], "sites_fractional": [["O", 0.398, 0.3178, 0.1329], ["Hf", 0.4963, 0.4699, 0.115], ["O", 0.3295, 0.2792, 0.8613], ["O", 0.8657, 0.528, 0.9], ["Hf", 0.5413, 0.0247, 0.2646], ["Hf", 0.7782, 0.487, 0.0607], ["O", 0.5529, 0.2441, 0.8188], ["O", 0.2713, 0.1392, 0.0813], ["Hf", 0.7776, 0.5961, 0.7437], ["O", 0.8136, 0.1548, 0.5523], ["O", 0.053, 0.3233, 0.9597], ["Zn", 0.9512, 0.6258, 0.5444], ["Hf", 0.9923, 0.2941, 0.1258], ["O", 0.4204, 0.5021, 0.947], ["O", 0.7302, 0.3669, 0.453], ["O", 0.0709, 0.6533, 0.2517], ["Hf", 0.9242, 0.1131, 0.8824], ["Hf", 0.5674, 0.4192, 0.8395], ["O", 0.1447, 0.1822, 0.3771], ["O", 0.0514, 0.7582, 0.9645], ["O", 0.7948, 0.6645, 0.1057], ["O", 0.8067, 0.0264, 0.9991], ["O", 0.8091, 0.3095, 0.1082], ["O", 0.5031, 0.5398, 0.4612], ["O", 0.3679, 0.103, 0.3475], ["Hf", 0.1023, 0.8318, 0.3191], ["Zn", 0.1573, 0.342, 0.5546], ["O", 0.5856, 0.3353, 0.0151], ["O", 0.8798, 0.5523, 0.4029], ["O", 0.0363, 0.7672, 0.488], ["O", 0.694, 0.9328, 0.1904], ["O", 0.3176, 0.7086, 0.0105], ["O", 0.3306, 0.0125, 0.657], ["Hf", 0.4436, 0.9106, 0.78], ["Zn", 0.1817, 0.9876, 0.7593], ["Zn", 0.2438, 0.9728, 0.0473], ["O", 0.9884, 0.1196, 0.0911], ["O", 0.4975, 0.7967, 0.5723], ["O", 0.6307, 0.5449, 0.9796], ["O", 0.9498, 0.837, 0.1876], ["Zn", 0.2012, 0.7544, 0.5657], ["O", 0.4201, 0.0704, 0.863], ["Hf", 0.4838, 0.6222, 0.6314], ["Zn", 0.2899, 0.4479, 0.8071], ["O", 0.82, 0.1213, 0.3033], ["O", 0.5882, 0.9762, 0.433], ["O", 0.3701, 0.5478, 0.2247], ["O", 0.6626, 0.4621, 0.2278], ["Hf", 0.6862, 0.5474, 0.4121], ["Hf", 0.0207, 0.434, 0.8185], ["O", 0.3098, 0.6221, 0.5706], ["Zn", 0.1908, 0.2138, 0.9355], ["Hf", 0.6667, 0.0503, 0.572], ["Hf", 0.4932, 0.6795, 0.9363], ["O", 0.1409, 0.3586, 0.2103], ["O", 0.2139, 0.8644, 0.1773], ["Hf", 0.833, 0.3236, 0.6187], ["Zn", 0.6688, 0.7584, 0.1864], ["O", 0.5415, 0.1898, 0.577], ["Hf", 0.9728, 0.6842, 0.1006], ["O", 0.6728, 0.7109, 0.3487], ["O", 0.4413, 0.4548, 0.7116], ["Hf", 0.3257, 0.5337, 0.4039], ["Zn", 0.6466, 0.9694, 0.0007], ["O", 0.2896, 0.2262, 0.5842], ["O", 0.386, 0.7254, 0.7819], ["O", 0.2749, 0.706, 0.3516], ["Hf", 0.1968, 0.7343, 0.87], ["Hf", 0.4568, 0.2042, 0.991], ["O", 0.7083, 0.4229, 0.7252], ["O", 0.2721, 0.905, 0.8919], ["Hf", 0.8736, 0.9997, 0.1777], ["O", 0.1527, 0.5586, 0.8531], ["O", 0.8954, 0.2668, 0.7846], ["O", 0.5487, 0.8526, 0.9226], ["Hf", 0.9668, 0.1446, 0.4287], ["Hf", 0.4151, 0.183, 0.7138], ["Zn", 0.6635, 0.8055, 0.4914], ["Hf", 0.9505, 0.888, 0.6302], ["Hf", 0.2388, 0.0753, 0.4919], ["Hf", 0.3521, 0.7334, 0.1875], ["O", 0.899, 0.991, 0.763], ["O", 0.3539, 0.3526, 0.3725], ["O", 0.5983, 0.6314, 0.7845], ["O", 0.5283, 0.0713, 0.0869], ["Hf", 0.023, 0.4848, 0.3173], ["O", 0.0989, 0.0899, 0.8634], ["O", 0.989, 0.2966, 0.5342], ["Hf", 0.7417, 0.2895, 0.2862], ["O", 0.0619, 0.0385, 0.558], ["O", 0.5903, 0.9894, 0.7154], ["O", 0.7933, 0.9091, 0.5452], ["O", 0.9206, 0.4926, 0.6636], ["Hf", 0.2758, 0.2419, 0.2479], ["O", 0.5881, 0.2023, 0.3031], ["O", 0.6899, 0.6218, 0.5774], ["O", 0.5221, 0.6816, 0.1195], ["O", 0.0085, 0.9909, 0.3271], ["Zn", 0.4759, 0.252, 0.4345], ["O", 0.1491, 0.3744, 0.7203], ["O", 0.1506, 0.481, 0.4417], ["Zn", 0.405, 0.8424, 0.4342], ["O", 0.1276, 0.8239, 0.7118], ["O", 0.9337, 0.3153, 0.3078], ["O", 0.8883, 0.7262, 0.69], ["O", 0.4504, 0.8661, 0.265], ["O", 0.9548, 0.4931, 0.1326], ["O", 0.2376, 0.8992, 0.4503]]}, "structure_after_r2scan": {"lattice_angstrom": [[11.082, 0.141, 0.101], [0.141, 11.386, 0.147], [0.101, 0.147, 11.085]], "sites_fractional": [["O", 0.3912, 0.3198, 0.1325], ["Hf", 0.4933, 0.464, 0.1147], ["O", 0.3325, 0.2815, 0.8558], ["O", 0.8697, 0.5296, 0.898], ["Hf", 0.5345, 0.0284, 0.2669], ["Hf", 0.7828, 0.4979, 0.0616], ["O", 0.5528, 0.238, 0.8188], ["O", 0.2656, 0.1461, 0.0837], ["Hf", 0.7767, 0.5919, 0.7419], ["O", 0.8129, 0.155, 0.5545], ["O", 0.0547, 0.3346, 0.9565], ["Zn", 0.9514, 0.6243, 0.5393], ["Hf", 0.9916, 0.2947, 0.1227], ["O", 0.4224, 0.5057, 0.9473], ["O", 0.7286, 0.3658, 0.4516], ["O", 0.0727, 0.6525, 0.259], ["Hf", 0.9215, 0.1047, 0.8846], ["Hf", 0.5668, 0.4092, 0.8407], ["O", 0.1451, 0.18, 0.3811], ["O", 0.0537, 0.7495, 0.9697], ["O", 0.7933, 0.6704, 0.1023], ["O", 0.8038, 0.0236, 0.0036], ["O", 0.8105, 0.3214, 0.1066], ["O", 0.5038, 0.5401, 0.4585], ["O", 0.3687, 0.1012, 0.3474], ["Hf", 0.1018, 0.8329, 0.3194], ["Zn", 0.16, 0.3347, 0.5527], ["O", 0.578, 0.329, 0.0156], ["O", 0.8818, 0.5463, 0.4039], ["O", 0.0367, 0.767, 0.4893], ["O", 0.6952, 0.9343, 0.1963], ["O", 0.3204, 0.7075, 0.0103], ["O", 0.3252, 0.0071, 0.6606], ["Hf", 0.4334, 0.9138, 0.796], ["Zn", 0.1707, 0.9869, 0.7581], ["Zn", 0.235, 0.9846, 0.0467], ["O", 0.9812, 0.1244, 0.0881], ["O", 0.5055, 0.79, 0.5535], ["O", 0.6325, 0.5361, 0.9755], ["O", 0.95, 0.84, 0.1929], ["Zn", 0.2017, 0.755, 0.5681], ["O", 0.408, 0.0709, 0.8736], ["Hf", 0.4891, 0.6271, 0.6287], ["Zn", 0.2947, 0.4473, 0.7937], ["O", 0.8195, 0.1248, 0.3047], ["O", 0.5966, 0.9835, 0.4308], ["O", 0.3693, 0.5512, 0.2241], ["O", 0.6589, 0.4636, 0.2266], ["Hf", 0.6871, 0.5451, 0.4102], ["Hf", 0.0301, 0.4501, 0.8167], ["O", 0.3115, 0.6238, 0.5717], ["Zn", 0.1879, 0.2203, 0.9241], ["Hf", 0.6674, 0.0514, 0.5721], ["Hf", 0.4979, 0.6759, 0.9349], ["O", 0.1381, 0.3562, 0.2102], ["O", 0.215, 0.8657, 0.1752], ["Hf", 0.8355, 0.3195, 0.6236], ["Zn", 0.6648, 0.7639, 0.1866], ["O", 0.5465, 0.1934, 0.5726], ["Hf", 0.9719, 0.6881, 0.1113], ["O", 0.683, 0.7092, 0.3479], ["O", 0.4494, 0.4623, 0.7103], ["Hf", 0.3269, 0.5353, 0.4052], ["Zn", 0.6447, 0.9639, 0.007], ["O", 0.2933, 0.2177, 0.5849], ["O", 0.3885, 0.7326, 0.7811], ["O", 0.2788, 0.7087, 0.3521], ["Hf", 0.2006, 0.7345, 0.872], ["Hf", 0.4496, 0.2041, 0.9937], ["O", 0.7124, 0.4206, 0.7334], ["O", 0.2643, 0.9043, 0.8959], ["Hf", 0.8711, 0.0026, 0.183], ["O", 0.1611, 0.5646, 0.8413], ["O", 0.8851, 0.249, 0.7847], ["O", 0.548, 0.8518, 0.9266], ["Hf", 0.9658, 0.1442, 0.4297], ["Hf", 0.4223, 0.1712, 0.7127], ["Zn", 0.6677, 0.8156, 0.4759], ["Hf", 0.9502, 0.8803, 0.6342], ["Hf", 0.2389, 0.0696, 0.4964], ["Hf", 0.356, 0.7356, 0.1848], ["O", 0.9057, 0.979, 0.7708], ["O", 0.352, 0.3543, 0.3719], ["O", 0.6025, 0.642, 0.7815], ["O", 0.5268, 0.0716, 0.0874], ["Hf", 0.0264, 0.48, 0.3163], ["O", 0.1002, 0.091, 0.8697], ["O", 0.9913, 0.2911, 0.5353], ["Hf", 0.7395, 0.2923, 0.2859], ["O", 0.0604, 0.0344, 0.5609], ["O", 0.5659, 0.0056, 0.7115], ["O", 0.7912, 0.9084, 0.5517], ["O", 0.9233, 0.4871, 0.6623], ["Hf", 0.2745, 0.2431, 0.2514], ["O", 0.5869, 0.2044, 0.2969], ["O", 0.6906, 0.6074, 0.5766], ["O", 0.5267, 0.6813, 0.1174], ["O", 0.0089, 0.9925, 0.3276], ["Zn", 0.4785, 0.2581, 0.4326], ["O", 0.1516, 0.3756, 0.717], ["O", 0.1527, 0.4794, 0.4421], ["Zn", 0.3996, 0.8322, 0.427], ["O", 0.1267, 0.8233, 0.7148], ["O", 0.9323, 0.3135, 0.3065], ["O", 0.8886, 0.7192, 0.6873], ["O", 0.4544, 0.8672, 0.26], ["O", 0.9578, 0.4993, 0.1359], ["O", 0.2362, 0.8989, 0.4505]]}, "run_times": ["r²SCAN and HSE06 on the channel's crystal in our DFT code (8 atoms): 8 s on 16 vCPUs (Intel Xeon).", "melt, quench and vibrations of the glass with PET-MAD, 6 runs (108 atoms): 2,441 to 2,652 s each on 4 vCPUs (AMD EPYC).", "r²SCAN relaxation of the glass in our DFT code, 6 runs (108 atoms): 126 to 662 s each on 16 vCPUs (AMD EPYC, Intel Xeon).", "levels of the glass in our DFT code, once with HSE06 and twice with dielectric-dependent PBE0, 6 runs (108 atoms): 443 to 1,115 s each on 16 vCPUs (AMD EPYC, Intel Xeon).", "melt and quench of the insulator on the channel with PET-MAD, 10 runs (280 atoms): 715 to 3,038 s each on 16 vCPUs (AMD EPYC, Intel Xeon).", "r²SCAN relaxation of the stack in our DFT code, 10 runs (376 atoms): 343 to 700 s each on 16 vCPUs (AMD EPYC, Intel Xeon)."]}